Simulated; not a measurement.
{"formula": "Ge3(PO4)F3", "space_group": "P1", "property": "second-order optical susceptibility", "method": {"name": "r²SCAN perturbation theory to third order, for the electrons at low frequency with the ions held", "program": "The DFT code, with our own scripts for the figures over directions", "known_error": "In our tests on 17 crystals with gaps over 1.5 eV in r²SCAN, a main entry was typically 15% from the one measured with infrared light and at worst 3 times it, in NaNO₂, and small entries were far rougher."}, "notes": ["The response has local fields but no excitons, and keeps r²SCAN's own gap, which is about 4.7 eV on its k-mesh, though a mesh can miss the band edges.", "d is half of χ⁽²⁾, in Voigt's notation with x along a and y in the plane of a and b. Symmetry, and Kleinman's at low frequency, gives the entries that aren't listed, and all change sign in the inverted crystal.", "A powder's d is Kurtz and Perry's root mean square over orientations, which ignores phase matching. The largest d is a size, without its sign.", "The remaining notes are on the crystal's structure and ground state.", "The gap in r²SCAN is typically 20 to 30% too narrow, by our tests."], "structure": {"cell": {"a": 4.625, "b": 6.728, "c": 6.973, "alpha": 113.21, "beta": 104.53, "gamma": 102.87}, "sites": [["Ge", "1a", 0, 0, 0], ["Ge", "1a", 0.0281, 0.4015, 0.6592], ["Ge", "1a", 0.7539, 0.6857, 0.3051], ["P", "1a", 0.4536, -0.0039, 0.6116], ["O", "1a", 0.0987, 0.9638, 0.5747], ["O", "1a", 0.4508, 0.788, 0.4095], ["O", "1a", 0.6089, 0.9953, 0.8337], ["O", "1a", 0.6142, 0.2257, 0.62], ["F", "1a", 0.2047, 0.4433, 0.9397], ["F", "1a", 0.76, 0.8808, 0.1537], ["F", "1a", 0.8916, 0.6817, 0.7885]], "relaxed_in": "r²SCAN", "starting_structure": "a calculated one from the Alexandria database"}, "values": {"powder_d_pm_per_V": 0.75, "largest_d_with_pump_and_harmonic_polarised_alike_pm_per_V": 1.41, "light_polarised_for_that_d": "at θ = 54° from z and φ = 14° from x", "d_pm_per_V": {"d11": -0.77, "d13": -0.73, "d33": 0.35, "d23": -0.34, "d31": -0.33, "d32": -0.31, "d16": -0.27, "d12": 0.13, "d22": -0.04, "d14": 0.04}, "refractive_indices_for_light_polarised": {"at θ = 34° from z and φ = 139° from x": 1.687, "at θ = 84° from z and φ = 40° from x": 1.706, "at θ = 57° from z and φ = −54° from x": 1.731}, "miller_ratio_pm_per_V": 0.107}, "ground_state": {"method": "r²SCAN", "program": "dft", "energy_above_hull_meV_per_atom": 16, "magnetic_order": "none"}, "notes_on_the_results": {"notes": ["Miller's ratio is the powder's d over the cube of the mean linear susceptibility. The run bounds its own numerical error at 0.01 pm/V in an entry of d."]}, "run_times": {"this_property": ["r²SCAN DFPT Raman tensors and χ⁽²⁾ with their ground state (11 atoms, 36 k-points, 80-point k-mesh for the density and further k-points of its own for the field's response): 50 s on 16 vCPUs (Intel Xeon)."]}}